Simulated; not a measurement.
{"formula": "BiCrTeO6", "space_group": "P-31c", "property": "band gap", "method": {"name": "HSE06, without phonons or spin–orbit coupling, but for the values that name the coupling", "program": "dft", "known_error": "In our tests on 44 magnetic insulators of 3d metals, HSE06 missed the measured gap, mostly an edge of absorption, by 0.7 eV on average, and was usually too wide."}, "notes": ["Whether the gap is direct is judged in the zone of the magnetic cell, which is twice as large as the crystal's primitive cell and folds its bands.", "Excitations within a partly filled d shell can absorb light far below this gap.", "That is with the moments along c, and is only an estimate, since a magnet's band edges may be other states in the two methods.", "The remaining notes are on the crystal's structure and ground state.", "r²SCAN+U can choose the wrong magnetic order, or give one to a crystal that really has none."], "caution": "The crystal's structure or ground state is in some doubt; see the notes after the results.", "structure": {"cell": {"a": 5.179, "c": 9.972}, "sites": [["Bi", "2b", 0, 0, 0], ["Cr", "2c", "1/3", "2/3", 0.25], ["Te", "2d", "2/3", "1/3", 0.25], ["O", "12i", 0.008, 0.3732, 0.6426]], "relaxed_in": "r²SCAN+U (U = 1 eV on Cr)", "starting_structure": "a calculated one from the Materials Project"}, "values": {"band_gap_eV": 3.67, "gap_type": "direct", "least_direct_gap_eV": 3.67, "band_gap_with_spin_orbit_eV": 3.41, "sizes_of_the_largest_moments_within_atomic_spheres_μB": {"Cr": 2.45}}, "ground_state": {"method": "r²SCAN+U", "program": "dft", "energy_above_hull_meV_per_atom": 0, "band_gap_eV": 2.59, "band_gap_with_spin_orbit_eV": 2.33, "magnetic_order": "antiferromagnetic"}, "notes_on_the_results": {"notes": ["The gap with spin–orbit coupling is HSE06's, less the 0.26 eV that the coupling takes from the gap in r²SCAN+U on this structure.", "The remaining notes are on the crystal's structure and ground state.", "The ground state's band edges weren't searched for again with spin–orbit coupling, so its gap with that may be too wide."]}, "run_times": {"this_property": ["HSE06 single point with band energies (36 atoms, 16 k-points, bands at 7 k-points, spin-polarised): 2.2 min on 16 vCPUs (AMD EPYC)."]}}